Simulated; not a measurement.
{"formula": "Sr2Bi2Te5", "space_group": "P-3m1", "property": "electronic permittivity and Born charges", "method": {"name": "HSE06 perturbation theory, with the ions held, on the structure from r²SCAN+rVV10", "program": "dft", "known_error": "In our tests of HSE06 on 19 crystals without moments, the electronic permittivity was typically 2% from the measured one, and at worst 35% too low."}, "notes": ["The indices and the reflectance, at normal incidence, hold well below the gap and above the vibrations, and the polarisability is by Clausius and Mossotti's relation. A single permittivity is a mean over directions, and the single index and the reflectance follow from the mean electronic permittivity. The principal indices are listed lowest first, and the birefringence is their spread.", "Tensors have x along a and y in the plane of a and b, and a Born tensor is that of the atom at its site's listed position, with a row for each direction of the field. An element's sites are numbered in the structure's order.", "The structure's stability wasn't tested in HSE06.", "The remaining notes are on the crystal's structure and ground state.", "Without spin–orbit coupling, the gap in r²SCAN+rVV10 of a compound of Pb, Bi or Po can be far wider than the real one, as it is in PbTe and Bi₂Te₃.", "With spin–orbit coupling a gap in r²SCAN+rVV10 is usually too narrow, so it needn't be nearer the real one than the gap without."], "caution": "Some of these results are doubtful; see the notes after them.", "structure": {"cell": {"a": 4.537, "c": 18.151}, "sites": [["Sr", "2d", "1/3", "2/3", 0.1095], ["Bi", "2c", 0, 0, 0.3306], ["Te", "1a", 0, 0, 0], ["Te", "2d", "1/3", "2/3", 0.4201], ["Te", "2d", "1/3", "2/3", 0.78]], "relaxed_in": "r²SCAN+rVV10", "starting_structure": "a calculated one, made by putting other elements into a structure from the Materials Project or the Crystallography Open Database and relaxing it with the learned potential PET-OMat"}, "values": {"electronic_permittivity": 11.5, "refractive_index": 3.39, "principal_refractive_indices": [2.918, 3.601, 3.601], "birefringence": 0.683, "reflectance_below_the_gap": 0.296, "electronic_polarisability_Å3_per_formula_unit": 60.0, "electronic_permittivity_tensor": [[13.0, 0, 0], [0, 13.0, 0], [0, 0, 8.52]], "born_charges_e": [{"site": "Sr", "mean": 2.71, "tensor": [[2.25, 0, 0], [0, 2.25, 0], [0, 0, 3.64]]}, {"site": "Bi", "mean": 4.89, "tensor": [[6.44, 0, 0], [0, 6.44, 0], [0, 0, 1.81]]}, {"site": "Te1", "mean": -2.84, "tensor": [[-2.41, 0, 0], [0, -2.41, 0], [0, 0, -3.71]]}, {"site": "Te2", "mean": -2.41, "tensor": [[-3.41, 0, 0], [0, -3.41, 0], [0, 0, -0.42]]}, {"site": "Te3", "mean": -3.77, "tensor": [[-4.07, 0, 0], [0, -4.07, 0], [0, 0, -3.17]]}]}, "ground_state": {"method": "r²SCAN+rVV10", "program": "dft", "energy_above_hull_meV_per_atom": 36, "magnetic_order": "none"}, "notes_on_the_results": {"notes": ["Those differ slightly, which adds to the error of any difference between the runs, and can by itself fail a check.", "The field's k-mesh was a little too coarse. So HSE06's response is corrected by two thirds of the change that r²SCAN shows from that mesh to a converged one, since HSE06's electronic permittivity changed by about that share in our tests. Uncorrected, the mean electronic permittivity is 11.13.", "Where the gap without exact exchange is narrow or closed, as it is here, HSE06's electronic permittivity can be far off. In our test on PbS, as HSE06 relaxed it, it was 24% too low.", "Spin–orbit coupling closes the gap in r²SCAN+rVV10, so these values, which leave it out, may be far off."]}, "run_times": {"this_property": ["HSE06 single point (9 atoms, 36 k-points): 10 s on 16 vCPUs (AMD EPYC).", "HSE06 DFPT permittivity and Born charges with their ground state (9 atoms, 36 k-points): 6.5 min on 32 vCPUs (Intel Xeon).", "r²SCAN DFPT permittivity and Born charges with their ground state (9 atoms, 36 k-points): 81 s on 16 vCPUs (Intel Xeon).", "r²SCAN DFPT permittivity and Born charges with their ground state (9 atoms, 98 k-points, 300-point k-mesh for the density and further k-points of its own for the field's response): 74 s on 16 vCPUs (AMD EPYC).", "Together these used 4.2 vCPU-hours."]}}